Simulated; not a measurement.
{"formula": "RbTl2SbO4", "space_group": "Cm", "property": "Mössbauer parameters", "of": {"nucleus": "121Sb"}, "method": {"name": "r²SCAN", "program": "dft", "known_error": "In our tests its isomer shifts missed 16 measured ones by 0.5 mm/s on average, and its quadrupole couplings missed 83 measured ones of various elements, three of them Sb's, by 10% in the median."}, "notes": ["The parameters are for atoms at rest. Velocities are for the γ ray of 37.13 keV. The coupling is eQVzz, for the ground level's tabulated quadrupole moment Q of −543 mb (Stone, IAEA, INDC(NDS)-0833, 2021).", "The isomer shift is against InSb, from the density at the nucleus by a straight line that is fitted to the measured shifts of 16 sites. In our tests that line put InSb itself at +0.47 mm/s, and not at zero. How well it ranks similar crystals hasn't been tested.", "Spin–orbit coupling is left out, which can move the gradients at and beside Tl and Sb. In our tests it moved some heavy elements' by next to nothing, and Bi's in Bi₂Se₃ by over half.", "The remaining notes are on the crystal's structure and ground state.", "The gap in r²SCAN is typically 20 to 30% too narrow, by our tests."], "values": {"sites": {"Sb": {"isomer_shift_mm_per_s": 5.97, "quadrupole_coupling_mm_per_s": 2.23, "Vzz_1e21_V_per_m2": -5.09, "asymmetry": 0.43, "Vzz_axis": "at 36° to its shortest bond (to O)"}}}, "structure": {"cell": {"a": 10.893, "b": 6.105, "c": 6.945, "beta": 128.65}, "sites": [["Rb", "2a", 0, 0, 0], ["Tl", "2a", 0.2152, 0, 0.7375], ["Tl", "2a", 0.4987, 0, 0.4152], ["Sb", "2a", 0.758, 0, 0.2082], ["O", "2a", 0.5569, 0, 0.1229], ["O", "2a", 0.9199, 0, 0.5492], ["O", "4b", 0.2848, 0.2465, 0.0798]], "relaxed_in": "r²SCAN", "starting_structure": "a calculated one from the Alexandria database"}, "ground_state": {"method": "r²SCAN", "program": "dft", "energy_above_hull_meV_per_atom": 73, "magnetic_order": "none"}, "notes_on_the_results": {"notes": ["By Löwdin's projections, Sb's valence shell holds 1.04 s and 1.87 p electrons, of which the p orbital along the axis of Vzz holds 0.62 electrons, and the two across it 0.63 each on average. These counts move charge from anions to cations, so they compare only between sites with like neighbours, and to about 0.03 electron. In our tests an imbalance of under 0.2 electron followed the gradient poorly. In a few test crystals an s electron was worth about −19 mm/s of shift, and a p electron +1.", "The remaining notes are on the crystal's structure and ground state.", "The crystal's relaxation began in space group P1 with 8 atoms in the primitive cell, and ended within 0.03 Å of the higher symmetry of space group Cm."]}, "run_times": {"this_property": ["r²SCAN single point with electric field gradients (8 atoms, 6×6×6 k-mesh): 39 s on 4 vCPUs (Intel Xeon).", "r²SCAN single point (8 atoms, 6×6×6 k-mesh): 60 s on 4 vCPUs (Intel Xeon).", "Together these used 6.6 vCPU-minutes."]}}